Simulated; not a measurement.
{"formula": "HgPaCl4", "space_group": "Imma", "property": "magnetic ground state among collinear orders", "method": {"name": "r²SCAN+rVV10", "program": "dft", "known_error": "On compounds of Ce, Yb and the actinides in our tests, it told rightly whether a magnet has a net moment or is an antiferromagnet in 29 of 41, and gave moments to 30 of 43 that have no magnetic order. Its competing phases and elements may have used any of our builds. Put on one zero, their energies agreed within 0.13 meV per atom in nine of ten, but about one magnetic run in fifty ended in another state."}, "notes": ["The moments are spins alone, and a site's is that within a sphere whose radius is about 0.4 of its atom's shortest bond.", "The values with spin–orbit coupling rest on a further run, with no atom moved and the spins started along c. All the others leave it out.", "Few compounds of Pa have been made, so a missing competing phase is likelier than usual.", "A partly filled 5f shell has several states in r²SCAN, and a calculation can end in one that is up to 0.1 eV per atom above the lowest, with another gap and another ranking of the magnetic orders.", "The moments on protactinium are the spins alone, without the orbital moment, which opposes the spin and is usually as large or larger. The real moments on protactinium, and their order, may be quite different, or they may vanish.", "r²SCAN puts the filled 5f levels of protactinium too high and the empty ones too low, so the real gap may be much wider than r²SCAN's, as it was by 1.5 to 2 eV in our tests of three dioxides.", "With spin–orbit coupling a gap in r²SCAN+rVV10 is usually too narrow, so it needn't be nearer the real one than the gap without."], "caution": "Some of these results are doubtful; see the notes after them.", "structure": {"cell": {"a": 7.54, "b": 17.322, "c": 6.196}, "sites": [["Hg", "4e", 0, 0.25, 0.2683], ["Pa", "4a", 0, 0, 0], ["Cl", "8g", 0.25, 0.0709, 0.25], ["Cl", "8h", 0, 0.1168, 0.7537]], "relaxed_in": "r²SCAN+rVV10", "starting_structure": "a calculated one from the Alexandria database"}, "values": {"magnetic_order": "ferromagnetic", "kind_of_order_is_decided_in_this_method": false, "net_moment_μB_per_formula_unit": 1.0, "magnetisation_T": 0.058, "site_moments_μB": {"Pa": 0.91}, "with_spin_orbit": {"sizes_of_spin_moments_μB": {"Pa": 0.84}, "net_spin_moment_μB_per_formula_unit": 0.93}, "without_it_on_the_same_k_points": {"sizes_of_spin_moments_μB": {"Pa": 0.91}, "net_spin_moment_μB_per_formula_unit": 1.0}, "list_of_orders": [{"order": "spins opposed in all of the Pa–Pa pairs at 4.88 Å, none at 6.20 Å and none at 8.66 Å", "energy_meV_per_magnetic_atom": -0.1}, {"order": "spins opposed in half of the Pa–Pa pairs at 4.88 Å, all at 6.20 Å and all at 8.66 Å", "energy_meV_per_magnetic_atom": -0.1}, {"order": "spins opposed in all of the Pa–Pa pairs at 4.88 Å, none at 6.20 Å and all at 8.66 Å", "energy_meV_per_magnetic_atom": -0.1}, {"order": "spins opposed in half of the Pa–Pa pairs at 4.88 Å, all at 6.20 Å and half at 8.66 Å", "energy_meV_per_magnetic_atom": 0.0}, {"order": "parallel spins", "energy_meV_per_magnetic_atom": 0}]}, "ground_state": {"method": "r²SCAN+rVV10", "program": "dft", "energy_above_hull_meV_per_atom": 161}, "notes_on_the_results": {"notes": ["By their coarse meshes of k-points, the list's energies can be several meV off.", "The lowest orders that were compared lie within 1 meV per magnetic atom of each other, so in this method the crystal would order only below about 10 K, if at all, unless other pairs of spins couple more strongly.", "The crystal's relaxation began in space group C2/c with 12 atoms in the primitive cell, and ended within 0.03 Å of the higher symmetry of space group Imma.", "The crystal's strongest bonds, judged by their lengths, formed layers before its relaxation, and now form a three-dimensional network.", "The magnetic order is undecided, since the lowest states are too close to rank with confidence. One of them has opposed spins and no net moment, and the values are for another.", "No state is clearly lower than this one, of those found from 14 collinear starts. The list's distances and energies, per Pa, are from rougher runs with fewer k-points, on the structure relaxed from parallel spins. With the two compared states relaxed and with the full k-points, the best other state lies 0.1 meV per Pa lower. That is so slight that parallel spins are shown by convention. In the rougher runs, an opposed order at −0.1 meV per Pa has a gap in r²SCAN+rVV10 that is 0.19 eV wider than parallel spins'. The list leaves out further states, from 0.0 up."]}}